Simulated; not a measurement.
{"material": "amorphous Bi₅₈Hf₂₄Ta₁₈ oxide", "nominal_atomic_percent": {"Bi": 20.71, "Hf": 8.57, "O": 64.29, "Ta": 6.43}, "how_its_cells_were_made": "The learned potential PET-MAD-S 1.6 cooled 6 melts of about 100 atoms (starting temperature 3600 to 4500 K) at 80 to 98 K/ps, with its pressure corrected to DFT's, to 45% of their starting temperature, and then to 300 K in a few ps. VASP, in r²SCAN+rVV10 without spin, then relaxed each glass's atoms and volume at 0 K. Springs kept the hot anions from pairing. So fast a quench leaves more disorder than a real glass has, and the composition may really crystallise or unmix.", "cell": "Number 3 of 6. One cell's values scatter about the glass's.", "atoms_in_the_cell": {"Bi": 20, "Hf": 9, "O": 63, "Ta": 6}, "structure": {"method": "A learned potential's quench, last relaxed in r²SCAN+rVV10 by our DFT code.", "cubic_cell_side_angstrom": 11.31, "positions_angstrom": {"Bi": [[10.48, 7.91, 7.53], [2.24, 1.52, 2.93], [6.96, 7.82, 2.22], [10.22, 9.29, 3.58], [3.45, 3.08, 6.54], [3.61, 7.96, 6.63], [4.6, 10.59, 4.13], [2.54, 8.13, 9.99], [7.04, 2.65, 9.9], [9.21, 11.17, 8.0], [6.28, 5.08, 7.59], [6.85, 1.8, 5.91], [10.3, 1.75, 4.82], [7.0, 8.51, 6.57], [2.12, 1.4, 9.98], [4.88, 5.32, 4.26], [10.65, 6.66, 1.07], [0.9, 5.13, 4.75], [7.71, 0.59, 2.51], [4.57, 10.5, 0.42]], "Hf": [[2.76, 8.29, 2.75], [8.46, 3.94, 2.51], [10.55, 1.47, 0.33], [8.34, 5.85, 10.4], [2.32, 4.56, 1.75], [0.68, 4.65, 9.92], [9.8, 4.03, 7.34], [4.05, 4.75, 9.99], [1.07, 10.2, 0.92]], "O": [[4.7, 1.04, 6.49], [7.33, 5.29, 3.75], [5.28, 9.01, 8.41], [6.62, 6.83, 0.09], [2.71, 2.53, 1.09], [8.69, 5.32, 6.29], [9.53, 2.49, 1.66], [4.37, 4.19, 8.02], [10.34, 9.68, 1.24], [10.84, 0.14, 6.52], [8.85, 4.19, 9.14], [2.42, 3.59, 9.54], [9.7, 9.54, 9.47], [1.55, 8.2, 0.52], [4.91, 2.77, 10.7], [5.41, 3.73, 5.6], [1.88, 0.14, 5.09], [9.14, 2.17, 6.65], [4.38, 8.32, 11.07], [8.95, 7.74, 0.1], [2.34, 5.98, 10.15], [4.81, 6.5, 9.12], [4.09, 3.63, 3.01], [2.96, 8.36, 4.67], [3.17, 10.21, 7.4], [6.94, 11.08, 7.37], [0.84, 9.1, 7.15], [2.47, 6.31, 2.71], [5.14, 9.48, 5.9], [6.67, 2.78, 7.88], [2.98, 4.99, 5.51], [6.58, 11.26, 4.21], [6.47, 4.67, 9.96], [8.92, 0.35, 11.18], [0.94, 9.12, 2.86], [1.72, 1.15, 7.89], [11.24, 3.61, 5.84], [9.37, 11.3, 3.64], [2.67, 10.44, 10.78], [11.31, 2.7, 10.26], [9.15, 9.41, 6.79], [7.01, 9.46, 10.47], [4.91, 1.11, 1.9], [0.34, 0.02, 10.66], [0.07, 4.99, 8.04], [10.47, 6.1, 10.27], [4.87, 8.88, 2.71], [9.2, 7.41, 2.85], [2.91, 10.38, 1.98], [8.86, 5.21, 0.96], [1.36, 3.58, 3.32], [8.32, 2.48, 4.04], [5.36, 6.73, 6.13], [6.69, 3.32, 1.63], [0.69, 4.78, 0.71], [7.69, 9.74, 1.72], [9.94, 5.0, 3.59], [0.56, 0.79, 1.84], [4.08, 4.79, 0.73], [7.53, 7.09, 8.91], [4.79, 0.35, 9.43], [10.35, 7.22, 5.44], [7.62, 7.84, 4.66]], "Ta": [[8.84, 9.66, 11.17], [6.01, 7.86, 9.91], [8.86, 6.28, 4.56], [1.4, 10.96, 6.76], [4.88, 2.91, 1.34], [5.0, 10.92, 7.79]]}}, "density": {"method": "The volume that VASP's r²SCAN+rVV10 gave after the learned potential's quench.", "known_error": "It was 4% from the measured density (root mean square) in 45 oxide glasses and dense films.", "g_per_cm3": 9.05}, "thermal_conductivity": {"method": "Calculated by the harmonic theory of Allen and Feldman, in r²SCAN+rVV10 without spin, by our plane-wave PAW DFT code. That relaxed the cell's atoms again at its volume, to 0.003 eV/Å, and found its force constants by perturbation theory, at 500 eV and Γ. They were interpolated to 4×4×4 wavevectors, with the long-ranged forces of the Born charges. A mode's diffusivity sums its couplings to the others by the heat flux, and we gave that sum's delta function a Gaussian's standard deviation of 0.91 meV, which is four spacings of the lower half of the modes. The modes have Bose–Einstein statistics, and the structure is frozen at every temperature. Anharmonicity, the long free paths of sound waves, any electrons' heat and a film's interfaces are left out.", "known_error": "It usually reads low, and it failed its check on films. For about 55 bulk oxide glasses at room temperature, it gave a median 0.8 of the measured value, and 0.65 to 1.1 for eight in ten. About a quarter of those were measured as diffusivities, which we multiplied by our own heat capacities. For 19 oxide and nitride films the median was 0.8 too, but that range was 0.5 to 1.6, and it predicted the changes between one laboratory's films no better than assuming none. In–Zn and In–Ga–Zn oxides read 0.45 to 0.75, and no oxide of Hf or Zr could be checked. Other temperatures are nearly unchecked, and the cold values can be much lower still, as Si₃N₄'s was at 100 K.", "cautions": ["Some of these results are doubtful; see the notes after them."], "at_300_k_w_per_m_k": 0.672, "along_x_y_and_z_at_300_k_w_per_m_k": [0.697, 0.701, 0.619], "by_temperature_w_per_m_k": {"100 K": 0.355, "150 K": 0.478, "200 K": 0.567, "250 K": 0.629, "300 K": 0.672, "400 K": 0.725, "500 K": 0.753, "600 K": 0.77}, "notes_on_the_results": {"cautions": ["In this cell, some interpolated modes away from Γ are imaginary, and are left out."]}}, "dielectric_response": {"method": "Perturbation theory in r²SCAN+rVV10 by our DFT code, on a shifted 2×2×2 mesh, with the ions' part from the harmonic modes at Γ. One soft mode can dominate that part in a cell.", "known_error": "These weren't themselves checked against measurements. In 356 oxide cells both constants were a median 2% above those of a method in VASP, whose static constant erred by about 25% against measured oxides. That one was 1.6 to 1.8 times too high for five of nine films with much La or Zr, and only 0.4 to 0.6 of the four highest measured constants, those of Nb₂O₅, SrTa₂O₆, LaLuO₃ and a bismuth borate.", "electronic_dielectric_constant": 5.16, "static_dielectric_constant": 57.4, "mean_born_charges_e": {"Bi": 4.3, "Hf": 5.21, "O": -2.71, "Ta": 6.31}}, "run_times": ["r²SCAN+rVV10 relaxation, perturbation theory with a field and Allen–Feldman sums in our DFT code (98 atoms): 890 s on 16 vCPUs (AMD EPYC)."]}